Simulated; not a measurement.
{"formula": "Sr4AgZn3", "space_group": "Pmm2", "property": "Bader charges", "method": {"name": "r²SCAN, with Bader's analysis of the density", "program": "our DFT code", "known_error": "In our tests on over 100 crystals, our DFT code's and VASP's mean charges of an element differed by 0.01 e in the median, and by about 0.3 e at most, in perchlorates, where our DFT code's match a calculation with all the electrons."}, "notes": ["Sites are numbered by element in the order of the structure's list, and are given only where an element's atoms differ by 0.05 e or more.", "A Bader charge is not an oxidation state: in a salt it's usually smaller, and in an alloy it also counts how the atoms share the space.", "Our own script averages the atoms' charges, and gives any maximum of the density on a bond between two like atoms of a non-metal or metalloid to those atoms.", "Electrons between the atoms, as in an electride, count as an atom's unless the density has a maximum there."], "structure": {"cell": {"a": 4.643, "b": 4.581, "c": 11.859}, "sites": [["Sr", "1a", 0, 0, 0], ["Sr", "1b", 0, 0.5, 0.2838], ["Sr", "1c", 0.5, 0, 0.4982], ["Sr", "1d", 0.5, 0.5, 0.7858], ["Ag", "1a", 0, 0, 0.7018], ["Zn", "1b", 0, 0.5, 0.5823], ["Zn", "1c", 0.5, 0, 0.1959], ["Zn", "1d", 0.5, 0.5, 0.0873]], "relaxed_in": "r²SCAN", "starting_structure": "a calculated one from the Alexandria database"}, "values": {"mean_charges_e": {"Sr": 1.24, "Ag": -1.4, "Zn": -1.18}, "charges_of_unlike_sites_e": {"Zn1": -1.09, "Zn2": -1.23, "Zn3": -1.23}, "mean_basin_volumes_Å3": {"Sr": 24.6, "Ag": 40.7, "Zn": 37.7}}, "ground_state": {"method": "r²SCAN", "program": "our DFT code", "energy_above_hull_meV_per_atom": 5, "magnetic_order": "none"}, "run_times": {"this_property": ["Our DFT code, r²SCAN single point with Bader charges (8 atoms, 336 k-points): 45 s on 4 vCPUs (AMD EPYC)."]}}